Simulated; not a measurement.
{"formula": "CrSnO4", "space_group": "P2_1/c", "property": "surface energy and band edges", "of": {"face": "(0 1 0)", "termination": "O, with O at 0.16 Å and CrSn at 0.96 Å beneath it as cut"}, "method": {"name": "r²SCAN on a slab, with HSE06 for the band edges that are marked so", "program": "dft", "known_error": "Magnets with a gap are untested, and on ten faces of other crystals ionisation energies were on average 0.8 eV too low in r²SCAN and 0.4 eV off in HSE06, and up to 1.7 and 1.1 too low."}, "notes": ["The slab was started in the crystal's magnetic order, and no other was tried at the face.", "The band edges given are the crystal's own.", "The surface stress is rough: in our test on one face of a metal, it went from 0.8 to 1.9 N/m with the mesh and the thickness.", "The moments are sizes, for each element's outermost atoms, however deep those lie. Each is within a sphere whose radius is about 0.4 of its atom's shortest bond, so a change in that bond at the face changes the value by that alone.", "The cut breaks 7.2 Cr–O (1.90 Å) and 7.2 Sn–O (2.02 Å) bonds per nm², for the two new faces together.", "The slab's atoms weren't shaken in DFT, so any distortion that orders the orbitals at the face may have been missed. In our tests with a U on six faces whose ions have a choice of orbitals, shaking lowered two surface energies, by 12 and 23%.", "The slab is bare and stoichiometric. A learned potential (PET-OMat) chose its cut and starting positions, from which r²SCAN relaxed it, with its middle held. A reconstruction may have been missed.", "The values leave out spin–orbit coupling.", "The remaining notes are on the crystal's structure and ground state.", "r²SCAN can choose the wrong magnetic order, or give one to a crystal that really has none."], "caution": "Some of these results are doubtful; see the notes after them.", "structure": {"cell": {"a": 5.478, "b": 4.602, "c": 5.487, "beta": 111.46}, "sites": [["Cr", "2a", 0, 0, 0], ["Sn", "2d", 0.5, 0, 0.5], ["O", "4e", 0.1338, 0.2087, 0.3365], ["O", "4e", 0.3388, 0.6735, 0.636]], "relaxed_in": "r²SCAN", "starting_structure": "a calculated one from the Alexandria database", "slab": {"atoms": 60, "thickness_A": 23.0, "surface_cell": {"a": 5.48, "b": 5.49, "gamma": 111.5}}}, "values": {"surface_energy_J_per_m2": 1.24, "ionisation_energy_eV": 6.43, "electron_affinity_eV": 6.31, "ionisation_energy_hse06_eV": 7.46, "electron_affinity_hse06_eV": 5.76, "work_function_eV": 6.33, "gap_at_face_eV": 0.0, "tensile_surface_stress_averaged_over_directions_N_per_m": 1.7, "outer_atoms_move_out_from_slab_middle_A": {"O": 0.01}, "moment_within_spheres_of_topmost_atoms_μB": {"Cr": 1.01}, "their_moment_within_spheres_in_the_crystal_μB": {"Cr": 1.79}}, "ground_state": {"method": "r²SCAN", "program": "dft", "energy_above_hull_meV_per_atom": 73, "magnetic_order": "ferromagnetic"}, "notes_on_the_results": {"notes": ["The slab has no gap. That may be because its faces have states of their own, but also because its d or f electrons have filled other orbitals than in the crystal, so all its values are doubtful.", "HSE06 was run on a mesh that is coarse for a slab with no gap, so its band edges are less sure.", "In r²SCAN+U (U = 1 eV on Cr) the crystal has a gap of 0.34 eV. Here it's relaxed and cut without the U, which our slabs keep only for closed shells, or for magnets with a clear gap. The slab's d or f electrons may still have settled in other orbitals than the crystal's, which isn't checked directly.", "The remaining notes are on the crystal's structure and ground state.", "Learned potentials relaxed some other structures of this formula and put them higher, and DFT didn't calculate them, so one may still be lower.", "Without a U, the gap in r²SCAN of a compound with moments on an open d shell can be several times too narrow."]}, "run_times": {"this_property": ["The learned potential PET-OMat, first guess at the structure, which DFT may not use (12 atoms): 8 s on 4 vCPUs (AMD EPYC).", "The learned potential PET-OMat, screening and relaxations of candidate slabs, 3 runs (at most 96 atoms): from 77 s (1 face) to 5.5 min (13 faces) on 16 vCPUs (AMD EPYC), summing to 8.2 min.", "r²SCAN relaxation in a fixed cell, 8 runs (spin-polarised, cell with vacuum): from 70 s (36 atoms, 25 k-points, 7 steps) to 5.2 min (60 atoms, 49 k-points, 6 steps) on 16 vCPUs, summing to 20 min.", "r²SCAN single point, 12 runs (spin-polarised): from 12 s (12 atoms, 294 k-points) to 4.7 min (72 atoms, 72 k-points, cell with vacuum) on 16 vCPUs, summing to 19 min.", "r²SCAN single point with band energies, 2 runs (spin-polarised, cell with vacuum): 2.3 min (48 atoms, 42 k-points, bands at 28 k-points) and 8.7 min (72 atoms, 72 k-points, bands at 20 k-points) on 16 vCPUs (Intel Xeon).", "r²SCAN single point with band energies, 2 runs (12 atoms, bands at 1 k-point, spin-polarised): 13 s (75 k-points) and 22 s (160 k-points) on 4 vCPUs (Intel Xeon).", "HSE06 single point with band energies (12 atoms, 75 k-points, bands at 5 k-points, spin-polarised): 40 s on 16 vCPUs (Intel Xeon).", "HSE06 single point, 3 runs (spin-polarised, cell with vacuum): from 3.8 min (36 atoms, 16 k-points) to 7.1 min (48 atoms, 12 k-points) on 16 vCPUs, summing to 15 min.", "Together these used 20 vCPU-hours.", "These runs were for 3 cuts of its faces together."]}}